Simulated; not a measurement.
{"formula": "ZnGa7Al4", "space_group": "P-1", "property": "electric field gradients and quadrupole couplings", "method": {"name": "r²SCAN", "program": "dft", "known_error": "In our tests on 74 crystals, 83 quadrupole couplings of various elements lay typically 10% from the measured ones, and within 25% four times in five, though small ones can be far off."}, "notes": ["The gradients are for atoms at rest. Vzz is the tensor's principal value of largest size. A coupling is the size of eQVzz/h, for the isotope's tabulated quadrupole moment Q (Stone, IAEA, INDC(NDS)-0833, 2021). A site's number counts its element's sites in the structure's order."], "caution": "Some of these results are doubtful; see the notes after them.", "structure": {"cell": {"a": 4.088, "b": 4.929, "c": 11.154, "alpha": 80.86, "beta": 80.34, "gamma": 65.17}, "sites": [["Zn", "1a", 0, 0, 0], ["Ga", "1g", 0, 0.5, 0.5], ["Ga", "2i", 0.0005, 0.2471, 0.7552], ["Ga", "2i", 0.3319, 0.4168, 0.92], ["Ga", "2i", 0.3367, 0.6715, 0.6637], ["Al", "2i", 0.3332, 0.9157, 0.4154], ["Al", "2i", 0.3295, 0.1664, 0.1663]], "relaxed_in": "r²SCAN", "starting_structure": "a calculated one from the Alexandria database"}, "values": {"sites": {"Zn": {"Vzz_1e21_V_per_m2": 1.14, "asymmetry": 0.59, "isotope": "67Zn", "quadrupole_coupling_size_MHz": 3.35, "highest_NQR_line_MHz": 0.949}, "Ga1": {"Vzz_1e21_V_per_m2": 2.82, "asymmetry": 0.54, "isotope": "69Ga", "quadrupole_coupling_size_MHz": 11.7, "highest_NQR_line_MHz": 6.11}, "Ga2": {"Vzz_1e21_V_per_m2": 0.95, "asymmetry": 0.29, "isotope": "69Ga", "quadrupole_coupling_size_MHz": 3.92, "highest_NQR_line_MHz": 1.99}, "Ga3": {"Vzz_1e21_V_per_m2": -1.29, "asymmetry": 0.66, "isotope": "69Ga", "quadrupole_coupling_size_MHz": 5.35, "highest_NQR_line_MHz": 2.86}, "Ga4": {"Vzz_1e21_V_per_m2": 0.49, "asymmetry": 0.41, "isotope": "69Ga", "quadrupole_coupling_size_MHz": 2.04, "highest_NQR_line_MHz": 1.05}, "Al1": {"Vzz_1e21_V_per_m2": -0.3, "asymmetry": 0.4, "Vzz_axis": "at 66° to its shortest bond (to Ga)", "isotope": "27Al", "quadrupole_coupling_size_MHz": 1.07, "highest_NQR_line_MHz": 0.313}, "Al2": {"Vzz_1e21_V_per_m2": -0.51, "asymmetry": 0.64, "Vzz_axis": "at 23° to its shortest bond (to Ga)", "isotope": "27Al", "quadrupole_coupling_size_MHz": 1.81, "highest_NQR_line_MHz": 0.507}}}, "ground_state": {"method": "r²SCAN", "program": "dft", "energy_above_hull_meV_per_atom": 111, "magnetic_order": "none"}, "notes_on_the_results": {"notes": ["At Al2, a coarser mesh of k-points changes the gradient by 7%.", "By Löwdin's projections, Al1's p orbital along the axis of Vzz holds 0.63 electrons, and the two across it 0.62 each on average; Al2's p orbital along the axis of Vzz holds 0.65 electrons, and the two across it 0.67 each on average. These counts move charge from anions to cations, so they compare only between sites with like neighbours, and to about 0.03 electron. In our tests an imbalance of under 0.2 electron followed the gradient poorly.", "At Zn, Ga1, Ga2, Ga3 and Ga4, a coarser mesh of k-points may change the gradient by up to a quarter, or by 0.04 × 10²¹ V/m² where it is small."]}, "run_times": {"this_property": ["r²SCAN single point with electric field gradients, 2 runs (12 atoms): 20 s (480 k-points) and 34 s (1,014 k-points) on 16 vCPUs (AMD EPYC).", "r²SCAN single point (12 atoms, 480 k-points): 29 s on 16 vCPUs (AMD EPYC).", "Together these used 22 vCPU-minutes."]}}